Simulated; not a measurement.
{"formula": "PaBr3Cl", "space_group": "Cmcm", "property": "magnetic ground state among collinear orders", "method": {"name": "r²SCAN+rVV10", "program": "dft", "known_error": "On compounds of Ce, Yb and the actinides in our tests, it told rightly whether a magnet has a net moment or is an antiferromagnet in 29 of 41, and gave moments to 30 of 43 that have no magnetic order. Its competing phases and elements may have used any of our builds. Put on one zero, their energies agreed within 0.13 meV per atom in nine of ten, but about one magnetic run in fifty ended in another state."}, "notes": ["The moments are spins alone, and a site's is that within a sphere whose radius is about 0.4 of its atom's shortest bond.", "Few compounds of Pa have been made, so a missing competing phase is likelier than usual.", "A partly filled 5f shell has several states in r²SCAN, and a calculation can end in one that is up to 0.1 eV per atom above the lowest, with another gap and another ranking of the magnetic orders.", "The moments on protactinium are the spins alone, without the orbital moment, which opposes the spin and is usually as large or larger. The real moments on protactinium, and their order, may be quite different, or they may vanish.", "The fillings of the 5f orbitals in these states weren't compared, so some of the difference between them may not be a coupling of the spins.", "r²SCAN puts the filled 5f levels of protactinium too high and the empty ones too low, so the real gap may be much wider than r²SCAN's, as it was by 1.5 to 2 eV in our tests of three dioxides."], "caution": "Some of these results are doubtful; see the notes after them.", "values": {"magnetic_order": "antiferromagnetic", "kind_of_order_is_decided_in_this_method": true, "net_moment_μB_per_formula_unit": 0.0, "site_moments_μB": {"Pa": [0.95, -0.95]}, "list_of_orders": [{"order": "spins opposed in half of the Pa–Pa pairs at 4.22 Å and half at 6.37 Å", "energy_meV_per_magnetic_atom": -148}, {"order": "the ground state's order (spins opposed in all of the Pa–Pa pairs at 4.22 Å and none at 6.37 Å)", "energy_meV_per_magnetic_atom": -64}, {"order": "spins opposed in all of the Pa–Pa pairs at 4.22 Å and half at 6.37 Å", "energy_meV_per_magnetic_atom": -64}, {"order": "spins opposed in all of the Pa–Pa pairs at 4.22 Å and all at 6.37 Å", "energy_meV_per_magnetic_atom": -64}, {"order": "parallel spins", "energy_meV_per_magnetic_atom": 0}]}, "structure": {"cell": {"a": 9.357, "b": 8.464, "c": 8.603}, "sites": [["Pa", "4a", 0, 0, 0], ["Br", "4c", 0, 0.2259, 0.25], ["Br", "8e", 0.2886, 0, 0], ["Cl", "4c", 0, 0.799, 0.25]], "relaxed_in": "r²SCAN+rVV10", "starting_structure": "a calculated one from the Alexandria database"}, "ground_state": {"method": "r²SCAN+rVV10", "program": "dft", "energy_above_hull_meV_per_atom": 73}, "notes_on_the_results": {"notes": ["By their coarse meshes of k-points, the list's energies can be several meV off.", "Spins are opposed in all of the Pa–Pa pairs at 4.30 Å. The spins form alternating (001) layers, 4.3 Å apart.", "This is the lowest state found from 15 collinear starts. The list's distances and energies, per Pa, are from rougher runs with fewer k-points, on the structure relaxed from parallel spins. With the two compared states relaxed and with the full k-points, this state lies 97 meV per Pa below parallel spins. The order that is lowest in the list ends 0.4 meV per Pa above this one. The list leaves out further states, from −61 up.", "Its bands and formation energy have no values with spin–orbit coupling, since the further runs for that didn't find the crystal's gap again, even without the coupling.", "The sizes of their spin moments in μB with the coupling, and in brackets without it, are: Pa 0.88 (0.87)."]}}